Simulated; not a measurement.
{"formula": "SrAu4Zn2Al", "space_group": "R-3m", "property": "electric field gradients and quadrupole couplings", "method": {"name": "r²SCAN", "program": "dft", "known_error": "These runs use's own PAW data, which differ from the ground state's."}, "notes": ["The gradients are for atoms at rest. Vzz is the tensor's principal value of largest size. A coupling is the size of eQVzz/h, for the isotope's tabulated quadrupole moment Q (Stone, IAEA, INDC(NDS)-0833, 2021). A site's number counts its element's sites in the structure's order.", "Spin–orbit coupling is left out, which can move the gradients at and beside Au. In our tests it moved some heavy elements' by next to nothing, and Bi's in Bi₂Se₃ by over half."], "caution": "Some of these results are doubtful; see the notes after them.", "structure": {"cell": {"a": 4.421, "c": 27.826}, "sites": [["Sr", "3a", 0, 0, 0], ["Au", "6c", 0, 0, 0.1373], ["Au", "6c", 0, 0, 0.4061], ["Zn", "6c", 0, 0, 0.243], ["Al", "3b", 0, 0, 0.5]], "relaxed_in": "r²SCAN", "starting_structure": "a calculated one from the Alexandria database"}, "values": {"sites": {"Sr": {"Vzz_1e21_V_per_m2": -0.65, "asymmetry": 0.0, "isotope": "87Sr", "quadrupole_coupling_size_MHz": 4.8, "highest_NQR_line_MHz": 0.799}, "Au1": {"Vzz_1e21_V_per_m2": 4.2, "asymmetry": 0.0, "Vzz_axis": "along c (towards a neighbouring Zn)", "isotope": "197Au", "quadrupole_coupling_size_MHz": 55.6, "highest_NQR_line_MHz": 27.8}, "Au2": {"Vzz_1e21_V_per_m2": 9.91, "asymmetry": 0.0, "Vzz_axis": "along c (towards a neighbouring Al)", "isotope": "197Au", "quadrupole_coupling_size_MHz": 131, "highest_NQR_line_MHz": 65.5}, "Zn": {"Vzz_1e21_V_per_m2": 4.08, "asymmetry": 0.0, "isotope": "67Zn", "quadrupole_coupling_size_MHz": 12.0, "highest_NQR_line_MHz": 3.61}, "Al": {"Vzz_1e21_V_per_m2": 0.86, "asymmetry": 0.0, "isotope": "27Al", "quadrupole_coupling_size_MHz": 3.06, "highest_NQR_line_MHz": 0.918}}}, "ground_state": {"method": "r²SCAN", "program": "dft", "energy_above_hull_meV_per_atom": 92, "magnetic_order": "none"}, "notes_on_the_results": {"notes": ["At Au2, a coarser mesh of k-points changes the gradient by 10%.", "By Löwdin's projections in the DFT code, Au1's d orbitals hold 9.70 electrons, and dxy + dx²−y² − (dxz + dyz)/2 − dz² is −0.05, with z along the axis of Vzz; Au2's d orbitals hold 9.71 electrons, and dxy + dx²−y² − (dxz + dyz)/2 − dz² is +0.03, with z along the axis of Vzz. These counts move charge from anions to cations, so they compare only between sites with like neighbours, and to about 0.03 electron. A positive imbalance makes Vzz more positive, but uneven p orbitals, which aren't counted, often outweigh it.", "The gradient at Au1 and Au2 is less sure than the known error says. Those of linear gold(I) were 11 to 38% too small, and those of square-planar gold(III) up to 1.9 mm/s off, most of all where the measured one is near zero.", "At Sr, Zn and Al, a coarser mesh of k-points may change the gradient by up to a quarter, or by 0.04 × 10²¹ V/m² where it is small."]}, "run_times": {"this_property": ["r²SCAN single point with electric field gradients (8 atoms, 2,700 k-points): 65 s on 4 vCPUs (Intel Xeon).", "r²SCAN single point with electric field gradients on a coarser k-mesh as a check (8 atoms, 1,350 k-points): 32 s on 4 vCPUs (Intel Xeon).", "r²SCAN single point (8 atoms, 722 k-points): 29 s on 4 vCPUs (Intel Xeon).", "Together these used 8.4 vCPU-minutes."]}}